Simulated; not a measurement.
{"formula": "PdSi3P2", "space_group": "P1", "property": "Seebeck coefficient against doping and temperature", "of": {"carriers": "electrons"}, "method": {"name": "Boltzmann equation at a constant relaxation time, on r²SCAN's bands with spin–orbit coupling", "program": "The DFT code and BoltzTraP2 26.3.1", "known_error": "In our tests on six undoped semimetals at 300 K, it had the wrong sign in four, and missed the measured coefficients by 9 to 177 μV/K. In later tests with the DFT code on ScAs and WSi₂, whose bands overlap by over 1 eV, it had the right signs, and missed their small coefficients by up to 7 μV/K. In our tests on 18 doped crystals with gaps under 1 eV in r²SCAN, it missed 76 measured coefficients by 24 μV/K in the median, and nine in ten by under 100. Our checks add no k-points between the lines that a note describes, so a value can occasionally be off by several times what they show, above all where many bands cross near an edge, as in a supercell."}, "notes": ["The undoped values hang on the gap, and the coefficient above all on the assumption that electrons and holes have the same relaxation time.", "Each mass is that of one parabolic band with as many electrons and the same conductivity or Seebeck coefficient. Those are of the electrons alone, and count the undoped crystal's own among them.", "The values without an axis are for grains of all orientations side by side. In so low a symmetry the axes are the conductivity's principal ones, which are found anew at each doping and temperature.", "While one sign of carrier conducts, the coefficient depends on how the relaxation time changes with energy, and not on its length. The second set of values has scattering in proportion to the density of states, which in doped crystals missed measurements by more, nearly always falling short, and sometimes had the wrong sign.", "Doping only moves the Fermi level in the static crystal's bands, which is crude at 10²¹ per cm³. Phonon drag and polarons are left out, and whether the crystal can be so doped or so heated isn't calculated."], "caution": "Some of these results are doubtful; see the notes after them.", "values": {"net_doping_per_cm3": [1e+18, 1e+19, 1e+20, 1e+21], "seebeck_coefficient_microvolt_per_K": {"300 K": [-160, -158, -49, null], "600 K": [-27, -114, -106, null], "900 K": [-31, -62, -150, null]}, "seebeck_coefficient_with_scattering_by_density_of_states_microvolt_per_K": {"300 K": [-214, -115, -17, null], "600 K": [-141, -136, -38, null], "900 K": [-113, -111, -62, null]}, "seebeck_coefficient_by_axis_microvolt_per_K": {"best conducting": {"300 K": [-240, -162, -52, null], "600 K": [-122, -177, -106, null], "900 K": [-120, -143, -150, null]}, "second": {"300 K": [-77, -150, -41, null], "600 K": [63, -32, -82, null], "900 K": [87, 60, -94, null]}, "third": {"300 K": [23, -155, -57, null], "600 K": [102, -10, -204, null], "900 K": [-19, -66, -274, null]}}, "conductivity_over_relaxation_time_1e18_per_ohm_m_s": {"300 K": [0.24, 1.3, 11, null], "600 K": [1.6, 2.0, 10, null], "900 K": [4.4, 4.6, 10, null]}, "conductivity_over_relaxation_time_by_axis_1e18_per_ohm_m_s": {"best conducting": {"300 K": [0.41, 2.4, 21, null], "600 K": [2.5, 3.5, 20, null], "900 K": [6.7, 7.3, 19, null]}, "second": {"300 K": [0.28, 1.3, 9.0, null], "600 K": [2.0, 2.1, 8.2, null], "900 K": [5.0, 4.9, 7.6, null]}, "third": {"300 K": [0.052, 0.19, 1.7, null], "600 K": [0.44, 0.44, 2.2, null], "900 K": [1.5, 1.5, 3.5, null]}}, "undoped_seebeck_coefficient_microvolt_per_K": {"300 K": -29, "600 K": -14, "900 K": -27}, "undoped_seebeck_coefficient_with_scattering_by_density_of_states_microvolt_per_K": {"300 K": -188, "600 K": -140, "900 K": -113}, "undoped_seebeck_coefficient_by_axis_microvolt_per_K": {"best conducting": {"300 K": -62, "600 K": -102, "900 K": -117}, "second": {"300 K": -26, "600 K": 64, "900 K": 89}, "third": {"300 K": 141, "600 K": 114, "900 K": -14}}, "undoped_conductivity_over_relaxation_time_1e18_per_ohm_m_s": {"300 K": 0.2, "600 K": 1.6, "900 K": 4.4}, "undoped_conductivity_over_relaxation_time_by_axis_1e18_per_ohm_m_s": {"best conducting": {"300 K": 0.29, "600 K": 2.4, "900 K": 6.6}, "second": {"300 K": 0.24, "600 K": 2.0, "900 K": 5.0}, "third": {"300 K": 0.053, "600 K": 0.45, "900 K": 1.5}}, "undoped_carriers_of_each_sign_per_cm3": {"300 K": 8.9e+17, "600 K": 8.6e+18, "900 K": 2.7e+19}, "fermi_level_above_the_conduction_band_bottom_eV": {"300 K": [-0.02, 0.04, 0.22, null], "600 K": [-0.01, 0.02, 0.2, null], "900 K": [0.02, 0.03, 0.17, null]}, "conductivity_mass_in_electron_masses": {"300 K": [0.21, 0.22, 0.27, null], "600 K": [0.24, 0.24, 0.28, null], "900 K": [0.27, 0.27, 0.3, null]}, "seebeck_mass_in_electron_masses": {"300 K": [0.31, 0.31, 0.36, null], "600 K": [0.34, 0.34, 0.42, null], "900 K": [0.43, 0.44, 0.53, null]}, "highest_power_factor_over_relaxation_time_1e10_W_per_m_K2_s": {"300 K": 11, "600 K": 32, "900 K": 53}, "doping_at_that_power_factor_per_cm3": {"300 K": 7e+20, "600 K": 7e+20, "900 K": 7e+20}, "seebeck_coefficient_at_that_power_factor_microvolt_per_K": {"300 K": -46, "600 K": -78, "900 K": -102}, "with_a_coefficient_of_at_least_100_microvolt_per_K": {"highest_power_factor_over_relaxation_time_1e10_W_per_m_K2_s": {"300 K": 3.4, "600 K": 13}, "doping_at_that_power_factor_per_cm3": {"300 K": 2e+19, "600 K": 1e+20}, "seebeck_coefficient_at_that_power_factor_microvolt_per_K": {"300 K": -129, "600 K": -101}}, "gap_of_these_bands_eV": 0.1}, "structure": {"cell": {"a": 4.85, "b": 5.545, "c": 8.098, "alpha": 91.87, "beta": 93.23, "gamma": 108.1}, "sites": [["Pd", "1a", 0, 0, 0], ["Pd", "1a", 0.1436, 0.2787, 0.4409], ["Si", "1a", 0.2051, 0.736, 0.8371], ["Si", "1a", 0.32, 0.0296, 0.2464], ["Si", "1a", 0.4994, 0.3067, 0.6749], ["Si", "1a", 0.7111, 0.6155, 0.111], ["Si", "1a", 0.8085, 0.2443, 0.1962], ["Si", "1a", 0.8124, 0.8882, 0.5132], ["P", "1a", 0.3404, 0.4058, 0.921], ["P", "1a", 0.4399, 0.6766, 0.3257], ["P", "1a", 0.6425, 0.9798, 0.7578], ["P", "1a", 0.9401, 0.5543, 0.6038]], "relaxed_in": "r²SCAN", "starting_structure": "a calculated one from the Alexandria database"}, "ground_state": {"method": "r²SCAN", "program": "dft", "energy_above_hull_meV_per_atom": 7, "magnetic_order": "none"}, "notes_on_the_results": {"notes": ["The undoped crystal's own electrons and holes change the coefficient by 10 μV/K or more up to 10¹⁸ per cm³ at 300 K, up to 10¹⁹ at 600 K and up to 10²⁰ at 900 K, and the second set's often at heavier doping and lower temperature too. Those values hang on the gap, and on giving electrons and holes the same relaxation time. r²SCAN usually makes a gap too narrow. HSE06 gives these bands a gap of 0.35 eV.", "The bands have a gap of 0.10 eV, against a gap of 0.11 eV without spin–orbit coupling. A narrow gap or an overlap can change much with the method, and these results with it.", "Within 0.3 eV of their bottom, the conduction bands have minima at Γ (one valley).", "The sums count the calculated bands' states within 1.2 eV of the band edges, with BoltzTraP2's limit on the Fermi function's argument (fd._FD_XMAX) set to 60. For the second set, our script finds the mean squared velocity at each energy in bins of 0.005 meV, on up to eight randomly shifted k-meshes.", "BoltzTraP2 interpolated the bands from 2,582 k-points that symmetry leaves distinct, and misses further points near the edges by about 1 meV. The crystal's lattice planes lie up to 8.1 Å apart, so each k-point near a band edge was put on a line of 16 across the zone, at right angles to those planes. As a check, the sums were repeated with lines of half as many, and with a Fourier series that is smoother from one line to the next, and on a coarser mesh of the interpolated bands, each time with other random shifts. That changes the given tables of Seebeck coefficients and conductivities by 2% or less, with a coefficient's size taken as at least 86 μV/K and at most 500.", "A null Seebeck coefficient at one doping is where the Fermi level would lie over 0.5 eV beyond the gap, which wasn't calculated.", "The highest power factor is sought among the dopings of 10¹⁷ to 10²¹ per cm³ that give the coefficient the carriers' own sign, and leave the Fermi level within 0.5 eV of the gap. At 300 and 600 K its coefficient is under 100 μV/K in size, so the carriers' own conduction of heat would leave a poor thermoelectric.", "The remaining notes are on the crystal's structure and ground state.", "In r²SCAN, a gap as narrow as this crystal's is often half the real one, or less."]}, "run_times": {"this_property": ["r²SCAN+SOC single point with band energies, 3 runs (12 atoms, 100 k-points): from 37 s (bands at 98 k-points) to 67 s (bands at 311 k-points) on 16 vCPUs (AMD EPYC), summing to 2.7 min.", "r²SCAN+SOC single point with band energies, 8 runs (12 atoms, 100 k-points): from 87 s (bands at 244 k-points) to 2.0 min (bands at 245 k-points) on 16 vCPUs (Intel Xeon), summing to 13 min.", "BoltzTraP2, band interpolation and Boltzmann transport, 4 runs (12 atoms, 12 bands): from 44 s to 83 s (both of those: 2,582 irreducible k-points) on 4 vCPUs, summing to 3.6 min.", "BoltzTraP2, band interpolation and search for valleys (12 atoms, 12 bands, 634 irreducible k-points): 6 s on 4 vCPUs (AMD EPYC).", "Together these used 4.5 vCPU-hours."]}}